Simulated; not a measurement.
{"formula": "ScNi6In6", "space_group": "Immm", "property": "relaxed structure and formation energy", "method": {"name": "r²SCAN", "program": "dft", "known_error": "On magnetic metals in our tests, it missed measured formation enthalpies by 0.08 eV per atom and volumes by 2% on average. Its competing phases and elements may have used any of our builds. Put on one zero, their energies agreed within 0.13 meV per atom in nine of ten, but about one magnetic run in fifty ended in another state."}, "notes": ["The hull is built from a list of measured and predicted phases of these elements, in the same method. Most of those were relaxed by a learned potential and then loosely by DFT, which in a few left the potential's cell as it was.", "In our tests the cohesive energies of 22 transition metals missed by 0.4 eV per atom on average, and a compound carries its elements' errors in proportion.", "The states at the Fermi level are averaged over about 0.1 eV.", "A label such as Ni1 counts that element's sites, in the structure's order.", "The formation energy is relative to hcp Sc (ferromagnetic in r²SCAN, unlike the real metal; the moments lower that metal by about 40 meV per Sc atom), ferromagnetic fcc Ni and tetragonal In.", "Our list of phases has no other structure of this formula, so none was compared."], "caution": "Some of these results are doubtful; see the notes after them.", "values": {"formation_energy_eV_per_atom": -0.239, "energy_above_hull_meV_per_atom": 63, "cohesive_energy_eV_per_atom": 3.8, "band_gap_eV": 0.0, "states_at_fermi_level_per_eV_per_atom": 0.53, "unenhanced_sommerfeld_coefficient_mJ_per_K2_per_mol_of_atoms": 1.26, "density_g_per_cm3": 8.67, "volume_Å3_per_atom": 16.0, "magnetic_order": "ferromagnetic", "kind_of_order_is_decided_in_this_method": false, "net_moment_μB_per_formula_unit": 1.03, "dimensions_of_bonding": 3, "is_polar": false, "nearest_neighbours_Å": {"Ni–Ni": 2.61, "Ni–In": 2.64, "Sc–In": 2.87}, "neighbours": {"Sc": "8 In (2 at 2.87, 4 at 3.05 and 2 at 3.06 Å) and 12 Ni (4 at 3.36 and 8 at 3.41 Å)", "Ni1": "4 Ni at 2.61 Å, 6 In (2 at 2.64, 2 at 2.71 and 2 at 2.72 Å) and 2 Sc at 3.36 Å [distorted icosahedron]", "Ni2": "4 Ni at 2.61 Å and 6 In (2 at 2.65, 2 at 2.68 and 2 at 2.70 Å)", "In1": "6 Ni (4 at 2.70 and 2 at 2.72 Å), 1 Sc at 2.87 Å and 7 In (1 at 3.06, 2 at 3.33 and 4 at 3.36 Å)", "In2": "6 Ni (4 at 2.68 and 2 at 2.71 Å), 7 In (1 at 2.93, 2 at 3.01 and 4 at 3.36 Å) and 1 Sc at 3.06 Å", "In3": "6 Ni (2 at 2.64 and 4 at 2.65 Å), 5 In (2 at 3.01, 1 at 3.14 and 2 at 3.33 Å) and 2 Sc at 3.05 Å"}, "lowest_mixture_of_other_formulas": [{"formula": "Ni2In3", "space_group": "P-3m1", "share_of_atoms": 0.625, "formation_energy_eV_per_atom": -0.223, "structure_is_from": "the Materials Project"}, {"formula": "ScNi4In", "space_group": "F-43m", "share_of_atoms": 0.288, "formation_energy_eV_per_atom": -0.4, "structure_is_from": "the Materials Project"}, {"formula": "Sc3Ni2In4", "space_group": "P-6", "share_of_atoms": 0.086, "formation_energy_eV_per_atom": -0.542, "structure_is_from": "our own calculations"}], "energy_above_that_mixture_meV_per_atom": 63}, "structure": {"cell": {"a": 5.226, "b": 8.799, "c": 9.047}, "sites": [["Sc", "2a", 0, 0, 0], ["Ni", "4h", 0, 0.2593, 0.5], ["Ni", "8k", 0.25, 0.25, 0.25], ["In", "4g", 0, 0.3261, 0], ["In", "4i", 0, 0, 0.3381], ["In", "4j", 0.5, 0, 0.1733]], "relaxed_in": "r²SCAN", "before_relaxation": {"source": "a guess, made by putting other elements into a known structure and scaling its cell", "space_group": "Immm", "cell": {"a": 5.266, "b": 8.803, "c": 9.172}, "sites": [["Sc", "2a", 0, 0, 0], ["Ni", "4h", 0, 0.2605, 0.5], ["Ni", "8k", 0.25, 0.25, 0.25], ["In", "4g", 0, 0.346, 0], ["In", "4i", 0, 0, 0.3488], ["In", "4j", 0.5, 0, 0.1955]]}}, "notes_on_the_results": {"notes": ["DFT reaches this structure both by itself and after a learned potential has taken the relaxation's first steps. No distortion of lower symmetry was looked for, except any that an order of spins or orbitals brings, so the crystal may be unstable against one.", "The magnetic order is undecided, since the lowest states are too close to rank with confidence. DFT often gives a metal weak moments that the real one lacks, so this one's may not be real."]}, "run_times": {"relaxation_and_ground_state": ["The learned potential PET-OMat, first guess at the structure, which DFT may not use (13 atoms): 8 s on 4 vCPUs (AMD EPYC).", "r²SCAN single point, 6 runs (13 atoms): from 9 s (45 k-points, spin-polarised) to 47 s (160 k-points, spin-polarised, light settings) on 4 vCPUs (AMD EPYC), summing to 2.1 min.", "r²SCAN single point, 18 runs (spin-polarised): from 10 s (13 atoms, 160 k-points, light settings) to 66 s (26 atoms, 250 k-points) on 16 vCPUs (AMD EPYC), summing to 8.1 min.", "r²SCAN relaxation, 4 runs (spin-polarised): from 10 s (13 atoms, 75 k-points, 5 steps) to 64 s (26 atoms, 250 k-points, 4 steps) on 16 vCPUs (AMD EPYC), summing to 1.9 min.", "r²SCAN single point with band energies (13 atoms, 500 k-points, bands at 228 k-points, spin-polarised): 42 s on 16 vCPUs (AMD EPYC).", "Together these used 3.0 vCPU-hours."]}}